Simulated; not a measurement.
{"formula": "Sb2TeSe2", "space_group": "R3m", "property": "phonon spectrum", "method": {"name": "harmonic phonons by finite displacements in r²SCAN+rVV10", "program": "The DFT code for the forces and phonopy 4.13 for the interpolation, with our own scripts for the force constants and sums", "known_error": "In our tests of r²SCAN on insulators without moments, the highest optical frequency at Γ, without any longitudinal shift, was typically 1.3% from the measured one (91 crystals) and the entropy at 298 K 1.2% (62), with nine in ten within about 6 and 4%, but one soft polar mode was 30% too low."}, "notes": ["The force constants are from frozen waves at 4 distinct wavevectors, on a superlattice that is at least 8 Å across.", "The LO–TO splitting is from Born charges and ε∞ found by perturbation theory with r²SCAN.", "The sums over the modes are given whether or not the crystal survives to each temperature, and leave out anharmonicity and thermal expansion.", "An instability between the calculated wavevectors could be missed, as could a weak one to a uniform strain.", "The Debye temperature is that of a Debye spectrum with the same mean frequency, and can lie far from the usual one, which rests on the sound waves.", "The dispersion's lines are in the reciprocal axes of the conventional cell, and run from Γ up to the wave that doubles the primitive cell. A point with * is interpolated, which is least sure for the lowest branches, and can make a real mode imaginary. At ζ = 0 the longitudinal modes have their shift for that direction. On a superlattice under 10 Å across, a low mode with * can be off by half or more, as one was in our test of HfVGe. Here the interpolation may well make the lowest modes too soft.", "Wavevectors q are in the reciprocal axes of the conventional cell.", "The values leave out spin–orbit coupling.", "The remaining notes are on the crystal's structure and ground state.", "The ground state's two gaps alone don't show whether spin–orbit coupling has inverted the bands.", "Without spin–orbit coupling, a narrow gap in r²SCAN+rVV10 of a compound of Sb, Te, Hg or Tl can be too wide as well as too narrow.", "With spin–orbit coupling a gap in r²SCAN+rVV10 is usually too narrow, unless the bands are inverted, so it needn't be nearer the real one than the gap without."], "caution": "Some of these results are doubtful; see the notes after them.", "values": {"has_imaginary_modes": false, "highest_frequency_cm-1": 195, "optical_frequencies_at_gamma_cm-1": [45, 45, 69, 69, 77, 123, 123, 133, 133, 144, 177, 195], "frequencies_at_zone_boundary_cm-1": {"q = (0, 0, 3/2)": [17, 17, 29, 44, 44, 70, 87, 87, 121, 121, 132, 132, 149, 192, 195], "q = (0, 1/2, 1)": [39, 54, 61, 62, 73, 77, 81, 98, 109, 121, 122, 127, 139, 154, 176], "q = (1/2, 0, 1/2)": [39, 52, 59, 63, 70, 74, 83, 97, 114, 118, 123, 126, 138, 152, 176]}, "dispersion_cm-1": {"(ζ, 0, 0)": {"ζ = 0": [0, 0, 0, 45, 47, 69, 77, 123, 123, 133, 133, 144, 161, 177, 195], "ζ = 3/8*": [35, 52, 56, 59, 76, 83, 91, 105, 111, 118, 122, 128, 139, 156, 177], "ζ = 3/4*": [38, 51, 52, 54, 72, 86, 98, 111, 116, 117, 126, 142, 153, 165, 177], "ζ = 9/8*": [25, 33, 43, 47, 58, 70, 87, 119, 125, 127, 131, 142, 151, 181, 187], "ζ = 3/2": [39, 54, 61, 62, 73, 77, 81, 98, 109, 121, 122, 127, 139, 154, 176]}, "(ζ, ζ, 0)": {"ζ = 0": [0, 0, 0, 45, 47, 69, 77, 123, 123, 133, 133, 144, 161, 177, 195], "ζ = 1/6*": [35, 49, 58, 62, 73, 87, 98, 109, 113, 114, 122, 137, 155, 162, 167], "ζ = 1/4*": [42, 53, 65, 68, 79, 94, 97, 103, 111, 115, 116, 126, 132, 153, 157], "ζ = 1/3*": [43, 57, 66, 68, 89, 94, 103, 110, 111, 112, 116, 119, 126, 145, 148], "ζ = 1/2": [39, 54, 61, 62, 73, 77, 81, 98, 109, 121, 122, 127, 139, 154, 176]}, "(0, 0, ζ)": {"ζ = 0": [0, 0, 0, 45, 45, 69, 69, 78, 123, 123, 133, 133, 149, 188, 195], "ζ = 3/8*": [7, 7, 10, 45, 45, 72, 72, 77, 122, 122, 133, 133, 149, 188, 195], "ζ = 3/4*": [12, 12, 20, 45, 45, 75, 78, 78, 122, 122, 133, 133, 149, 189, 195], "ζ = 9/8*": [15, 15, 26, 44, 44, 72, 84, 84, 121, 121, 132, 132, 149, 191, 195], "ζ = 3/2": [17, 17, 29, 44, 44, 70, 87, 87, 121, 121, 132, 132, 149, 192, 195]}}, "density_of_states": {"bin_width_cm-1": 10, "percent_of_modes": [0, 0, 1, 4, 6, 9, 8, 6, 6, 7, 5, 14, 10, 5, 4, 6, 3, 4, 1, 0]}, "mean_frequency_cm-1": 101, "mean_frequency_by_element_cm-1": {"Sb": 93, "Te": 97, "Se": 112}, "debye_temperature_of_the_mean_frequency_K": 195, "widest_gap_cm-1": 0, "zero_point_energy_meV_per_atom": 18.9, "vibrational_free_energy_meV_per_atom": {"50 K": 17, "100 K": 10, "200 K": -20, "298 K": -61, "600 K": -234, "1000 K": -522}, "vibrational_entropy_J_per_K_mol_atoms": {"50 K": 8.2, "100 K": 20.2, "200 K": 35.8, "298 K": 45.4, "600 K": 62.6, "1000 K": 75.3}, "isochoric_heat_capacity_J_per_K_mol_atoms": {"50 K": 13.3, "100 K": 20.6, "200 K": 23.7, "298 K": 24.4, "600 K": 24.8, "1000 K": 24.9}, "isochoric_specific_heat_at_298_K_J_per_g_K": 0.23, "mean_on_site_force_constant_N_per_m": {"Sb": 77, "Te": 82, "Se": 63}, "rms_displacement_along_one_axis_at_298_K_Å": null, "rms_displacement_along_one_axis_at_0_K_Å": null, "rms_displacement_by_axis_at_298_K_Å": null}, "structure": {"cell": {"a": 4.116, "c": 29.681}, "sites": [["Sb", "3a", 0, 0, 0], ["Sb", "3a", 0, 0, 0.2097], ["Te", "3a", 0, 0, 0.3928], ["Se", "3a", 0, 0, 0.6041], ["Se", "3a", 0, 0, 0.8258]], "relaxed_in": "r²SCAN+rVV10", "starting_structure": "a calculated one from the Materials Project"}, "ground_state": {"method": "r²SCAN+rVV10", "program": "dft", "energy_above_hull_meV_per_atom": 9, "magnetic_order": "none"}, "notes_on_the_results": {"notes": ["No mode is imaginary at the wavevectors that were calculated. Between them the interpolation dips to 6i cm⁻¹ in a few modes, which is probably its own error.", "The optical frequencies at Γ are without the shift of the longitudinal modes, which takes none above the highest.", "The zone's boundary is listed only where a wave doubles the cell. The softest mode there has 57% of its kinetic energy on Sb, 22% on Se and 20% on Te, and moves the atoms mostly perpendicular to c. Sb moves furthest.", "The spectrum has no gap wider than 6 cm⁻¹.", "The displacements are unsettled and may be far off, and the sums at 50 to 200 K are less sure than the rest, since they rest on the longest waves, which the interpolation makes too soft.", "The remaining notes are on the crystal's structure and ground state.", "Learned potentials relaxed some other structures of this formula and put them higher, and DFT didn't calculate them, so one may still be lower."]}, "run_times": {"this_property": ["r²SCAN+rVV10 single point (5 atoms, 400 k-points): 84 s on 4 vCPUs (AMD EPYC).", "r²SCAN+rVV10 single point, 35 runs: from 22 s (5 atoms, 400 k-points) to 2.1 min (10 atoms, 200 k-points) on 16 vCPUs, summing to 35 min.", "r²SCAN DFPT permittivity and Born charges with their ground state (5 atoms, 338 k-points, 2,704-point k-mesh for the field's response in a reduced basis): 11 min on 16 vCPUs (AMD EPYC).", "phonopy, phonon spectrum and thermal properties from given force constants (5 atoms): 2 s on 4 vCPUs (AMD EPYC).", "phonopy, phonon density of states from given force constants (5 atoms): 2 s on 4 vCPUs (AMD EPYC).", "phonopy, phonon dispersion from given force constants (5 atoms): 2 s on 4 vCPUs (AMD EPYC).", "Together these used 12 vCPU-hours."]}}